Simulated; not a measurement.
{"subject": "a clean grain boundary", "material": "Ta (bcc)", "boundary": "Σ97 (5 5 12)[1-10] symmetric tilt boundary", "method": "Plane-wave PAW DFT in our DFT code, at 0 K, without vibrations or spin–orbit coupling. The cell is a periodic bicrystal of 112 atoms, with two equivalent boundaries about 13 Å apart. r²SCAN relaxed its atoms (to 0.01 eV/Å, from a shaken start in place of the program's test for saddles) and its third vector, with the other two held at r²SCAN's bulk lattice. The boundary's energy is the bicrystal's excess over the perfect crystal, on the same k-points in the plane. The work of separation is the energy to part one boundary into two faces in the same repeat, so it has no plastic work and no larger reconstruction. The faces are as the cut leaves them, and may keep part of the boundary. r²SCAN relaxed the faces on a coarser mesh, and their energy is on the bicrystal's. The values in PBEsol and RPBE are single points on r²SCAN's structures, scaled evenly to each method's own bulk volume. The bicrystal's mesh has 48 k-points, a Gaussian smearing of 0.15 eV is extrapolated to none, and the smooth cutoff's middle is 450 eV in r²SCAN, 450 eV in PBEsol and 450 eV in RPBE. The search for lower electronic states was on for these energies.", "search": "Potentials only proposed the structures. 1,426 trials, many with annealing, varied the grains' slide and the boundary's number of atoms, in repeats of up to 2 coincidence cells. Most ran on the learned potential NEP89, and the learned potential PET-MAD ranked the best. The first two searches, which were independent, ended on the same energy. r²SCAN relaxed 7 candidates, and this is the lowest that ended soundly, or the simplest within 0.003 J/m² plus 0.7% of it. The cut is the weakest that the potential found among 102 flat and wavy ones, with the two weakest compared in r²SCAN.", "lab_check": "This sort missed its lab check, of clean boundaries in metals. The median of three of our higher-energy boundaries stood for a polycrystal. The energies were measured hot, and ours are at 0 K. Works of separation are unchecked.", "our_tests": "These are of samples from all our crystals. Of 62 boundaries searched again, about three times as long and from other seeds, 4 fell by 3 to 5% in energy and no other by over 1%. In 30, grains 1.7 times as thick changed the energy by 1.3% on average (at most 6.5%), and the excess volume by 0.03 Å (10% of its mean). Relaxing 13 again, with no symmetry and the program's own tolerances and test for saddles, left 12 within 0.5%, while one grain of the other transformed. On six, VASP's r²SCAN was within 3% of our DFT code's in the work of separation, and in the energy within 4%, or 0.003 J/m² for a twin of 0.02.", "doubts": ["Some of these results are doubtful; see the notes after them."], "geometry": {"relation": "The upper grain is the lower one turned by 180° about the boundary's normal.", "disorientation_deg": 60.7, "lower_grain's_directions": {"x": "[1-10]", "y": "[66-5]"}, "r²SCAN_lattice_constants_A": [3.305, 3.305, 3.305], "in_series": ["symmetric tilt about [1-10], at 61.0° (the tilt angle, which is 0° on (001))"]}, "boundary_energy_J_m2": {"r²SCAN": 0.918, "PBEsol": 0.951, "RPBE": 0.859}, "work_of_separation_J_m2": {"r²SCAN": 4.99, "PBEsol": 5.06, "RPBE": 4.29}, "agreement": "The methods agree on the sign of the boundary's energy, and span 10% of r²SCAN's value. The methods agree on the sign of the work of separation, and span 15% of r²SCAN's value.", "r²SCAN_plain_faces": {"about": "r²SCAN relaxed the perfect crystal's slab, 14 Å thick or more and in its smallest repeat, at the flat cut on this plane that the potential found weakest. Where the grains' planes differ, it's the mean of their two slabs. The work to those faces is the work of that cleaving less the boundary's energy.", "work_of_cleaving_the_perfect_crystal_J_m2": 5.84, "work_of_separation_to_those_faces_J_m2": 4.93}, "r²SCAN_form": {"about": "A bond joins atoms within 3.99 Å. An atom is disturbed if its nearest shells, of twelve or more atoms, lie, as a root mean square, over a tenth of the shortest bond from their places in either grain. A hole's radius is the distance from its middle to the nearest nucleus. Counts are for one boundary.", "excess_volume_A3_per_A2": 0.18, "repeat_in_coincidence_cells": 1, "repeat's_area_A2": 76.1, "the_boundary's_plane_is": "no mirror or glide plane", "disturbed_atoms_per_nm2": 30.2, "net_bonds_missing_per_nm2": 2.6, "bonds_cut_in_separation_per_nm2": 56.5, "shortest_distances_A": {"bicrystal": {"Ta–Ta": 2.52}, "bulk": {"Ta–Ta": 2.86}}, "roomiest_hole's_radius_A": {"bicrystal": 2.15, "bulk": 1.85}}, "r²SCAN_sites": {"about": "The 12 most disturbed of the boundary's unlike sites, and then the bulk's.", "columns": ["element", "height_over_the_boundary_A", "in_each_repeat", "bonds", "shortest_bond_A", "mean_bond_A", "voronoi_volume_A3", "bader_charge_e"], "rows": [["Ta", 0.12, 1, 12, 2.52, 2.99, 17.5, -0.4], ["Ta", -0.06, 1, 15, 2.88, 3.22, 21.5, 0.36], ["Ta", 2.48, 1, 13, 2.6, 3.05, 18.4, -0.11], ["Ta", 1.59, 1, 14, 2.64, 3.08, 17.9, 0.01], ["Ta", -1.33, 1, 14, 2.83, 3.13, 19.2, -0.01], ["Ta", -2.26, 1, 13, 2.52, 3.03, 17.9, -0.17], ["Ta", 0.15, 1, 14, 2.88, 3.11, 19.1, 0.05], ["Ta", -1.08, 1, 14, 2.72, 3.07, 18.4, 0.09], ["Ta", -1.19, 1, 14, 2.79, 3.09, 18.4, -0.04], ["Ta", -1.22, 1, 14, 2.83, 3.09, 18.6, -0.02], ["Ta", 0.18, 1, 14, 2.78, 3.06, 18.2, 0.03], ["Ta", -1.17, 1, 14, 2.76, 3.07, 18.2, -0.02], ["Ta", "bulk", null, 14, 2.86, 3.05, 18.0, 0.0]]}, "r²SCAN_other_forms": [{"repeat_in_coincidence_cells": 1, "boundary_energy_J_m2": 0.956, "excess_volume_A3_per_A2": 0.17}, {"repeat_in_coincidence_cells": 1, "boundary_energy_J_m2": 0.987, "excess_volume_A3_per_A2": 0.19}], "r²SCAN_structure": {"about": "The relaxed bicrystal, in Cartesian Å. One boundary lies at z = 13.47, and the other at about 0.", "cell": [[4.674, 0.0, 0.0], [-2.337, 16.274, 0.0], [0.0, 0.0, 26.945]], "atoms": ["Ta -1.17 14.12 0.12", "Ta 3.51 2.56 0.15", "Ta 3.51 5.47 0.16", "Ta -1.17 8.37 0.17", "Ta -1.17 11.24 0.18", "Ta 1.17 10.40 1.56", "Ta 1.17 7.49 1.57", "Ta 1.17 1.68 1.58", "Ta 1.17 4.57 1.59", "Ta 1.17 13.38 1.59", "Ta -1.17 15.24 2.48", "Ta -1.17 12.36 2.83", "Ta -1.17 9.47 2.85", "Ta 3.51 6.56 2.86", "Ta 3.51 3.66 2.90", "Ta 3.51 0.79 2.99", "Ta 1.17 14.32 4.06", "Ta 1.17 11.44 4.16", "Ta 1.17 8.56 4.20", "Ta 1.17 5.65 4.24", "Ta 1.17 2.79 4.30", "Ta 1.17 0.02 4.87", "Ta -1.17 13.43 5.42", "Ta -1.17 10.55 5.52", "Ta 3.51 7.66 5.55", "Ta 3.51 4.78 5.61", "Ta 3.51 1.94 5.76", "Ta 1.17 15.41 6.48", "Ta 1.17 12.55 6.81", "Ta 1.17 9.69 6.88", "Ta 1.17 6.81 6.91", "Ta 1.17 3.94 6.99", "Ta 1.17 1.11 7.34", "Ta -1.17 14.55 8.00", "Ta -1.17 11.71 8.19", "Ta -1.17 8.84 8.23", "Ta 3.51 5.95 8.28", "Ta 3.51 3.09 8.42", "Ta 3.51 0.21 8.92", "Ta 1.17 13.69 9.46", "Ta 1.17 10.85 9.56", "Ta 1.17 7.97 9.60", "Ta 1.17 5.09 9.65", "Ta 1.17 2.25 9.82", "Ta -1.17 15.71 10.63", "Ta -1.17 12.85 10.85", "Ta -1.17 9.98 10.90", "Ta 3.51 7.10 10.93", "Ta 3.51 4.24 10.99", "Ta 3.51 1.34 11.21", "Ta 1.17 14.91 12.14", "Ta 1.17 12.08 12.26", "Ta 1.17 9.20 12.29", "Ta 1.17 6.32 12.30", "Ta 1.17 3.41 12.39", "Ta 1.17 0.31 13.41", "Ta 3.51 2.15 13.60", "Ta -1.17 13.71 13.62", "Ta -1.17 10.80 13.64", "Ta 3.51 7.90 13.64", "Ta 3.51 5.03 13.65", "Ta 1.17 5.88 15.03", "Ta 1.17 8.79 15.05", "Ta 1.17 14.59 15.05", "Ta 1.17 11.71 15.06", "Ta 1.17 2.89 15.06", "Ta 3.51 1.04 15.95", "Ta 3.51 3.92 16.30", "Ta 3.51 6.80 16.32", "Ta -1.17 9.71 16.33", "Ta -1.17 12.62 16.38", "Ta -1.17 15.49 16.46", "Ta 1.17 1.95 17.53", "Ta 1.17 4.84 17.63", "Ta 1.17 7.72 17.67", "Ta 1.17 10.63 17.71", "Ta 1.17 13.49 17.77", "Ta 1.17 16.25 18.34", "Ta 3.51 2.85 18.89", "Ta 3.51 5.73 18.99", "Ta -1.17 8.62 19.02", "Ta -1.17 11.50 19.08", "Ta -1.17 14.34 19.23", "Ta 1.17 0.87 19.95", "Ta 1.17 3.73 20.28", "Ta 1.17 6.59 20.35", "Ta 1.17 9.47 20.39", "Ta 1.17 12.33 20.47", "Ta 1.17 15.17 20.81", "Ta 3.51 1.72 21.47", "Ta 3.51 4.57 21.66", "Ta 3.51 7.44 21.70", "Ta -1.17 10.32 21.75", "Ta -1.17 13.19 21.89", "Ta -1.17 16.06 22.39", "Ta 1.17 2.59 22.93", "Ta 1.17 5.42 23.04", "Ta 1.17 8.31 23.07", "Ta 1.17 11.18 23.12", "Ta 1.17 14.02 23.29", "Ta 3.51 0.57 24.10", "Ta 3.51 3.42 24.32", "Ta 3.51 6.29 24.38", "Ta -1.17 9.18 24.40", "Ta -1.17 12.04 24.47", "Ta -1.17 14.93 24.68", "Ta 1.17 1.36 25.62", "Ta 1.17 4.19 25.73", "Ta 1.17 7.07 25.76", "Ta 1.17 9.95 25.77", "Ta 1.17 12.86 25.87", "Ta 1.17 15.96 26.88"]}, "notes_on_the_results": {"doubts": ["The grains are distorted even in their middles (an atom's neighbours lie up to 0.30 Å from their places), so the two boundaries interact. ", "Its other forms may differ from it only in their grains' thickness.", "In r²SCAN the cleaved cell is spin-polarised."]}, "run_times": ["search for the boundary's low forms, on the learned potential NEP89 (in LAMMPS) and the learned potential PET-MAD, 2 runs: 448 to 488 s each on 16 vCPUs (AMD EPYC).", "r²SCAN relaxation of the bulk, in our DFT code (1 atoms): 16 s on 16 vCPUs (AMD EPYC).", "r²SCAN relaxation of one form of the boundary, with single points of it and of the perfect crystal, in our DFT code, 5 runs (110 to 120 atoms): 777 to 3,116 s each on 16 vCPUs (AMD EPYC, Intel Xeon).", "r²SCAN relaxation of one form of the boundary, with single points of it and of the perfect crystal, in our DFT code, 2 runs (222 to 230 atoms): 1,306 to 1,315 s each on 32 vCPUs (AMD EPYC, Intel Xeon).", "r²SCAN single points of the bicrystal and the perfect crystal, in our DFT code, 3 runs (112 to 120 atoms): 90 to 126 s each on one H100.", "search for the weakest cut, on the learned potential PET-MAD (112 atoms): 69 s on 16 vCPUs (Intel Xeon).", "r²SCAN relaxation and single point of the cleaved cell, in our DFT code, 3 runs (60 to 112 atoms): 280 to 638 s each on one H100.", "PBEsol relaxation of the bulk, in our DFT code (1 atoms): 15 s on 16 vCPUs (AMD EPYC).", "PBEsol single points of the bicrystal and the perfect crystal, in our DFT code (112 atoms): 53 s on one H100.", "PBEsol single point of the cleaved cell, in our DFT code (112 atoms): 52 s on one H100.", "RPBE relaxation of the bulk, in our DFT code (1 atoms): 19 s on 16 vCPUs (AMD EPYC).", "RPBE single points of the bicrystal and the perfect crystal, in our DFT code (112 atoms): 66 s on one H100.", "RPBE single point of the cleaved cell, in our DFT code (112 atoms): 68 s on one H100.", "search for the perfect crystal's weakest flat cut, on the learned potential PET-MAD (60 atoms): 39 s on 8 vCPUs (AMD EPYC)."]}